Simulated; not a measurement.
{"formula": "V6CoNi", "space_group": "Pm-3", "property": "magnetic ground state among collinear orders", "method": {"name": "r²SCAN", "program": "dft", "known_error": "On metals of V to Ni other than oxides and halides in our tests, it told rightly whether a magnet has a net moment or is an antiferromagnet in 82 of 96, made strong magnets' net moments 14% too large on average, and gave moments to 13 of 22 that have no magnetic order. Its competing phases and elements may have used any of our builds. Put on one zero, their energies agreed within 0.13 meV per atom in nine of ten, but about one magnetic run in fifty ended in another state."}, "notes": ["r²SCAN puts the magnetic metals Cr, Fe and Co too low in energy beside many of their compounds, so one that has been made can seem unstable, most of all where that element is among its competing phases."], "values": {"magnetic_order": "none", "kind_of_order_is_decided_in_this_method": true, "net_moment_μB_per_formula_unit": 0.0}, "structure": {"cell": {"a": 4.625}, "sites": [["V", "6f", 0.249, 0, 0.5], ["Co", "1a", 0, 0, 0], ["Ni", "1b", 0.5, 0.5, 0.5]], "relaxed_in": "r²SCAN", "starting_structure": "a calculated one from the Materials Project"}, "ground_state": {"method": "r²SCAN", "program": "dft", "energy_above_hull_meV_per_atom": 3}, "notes_on_the_results": {"notes": ["No lower state came from starting with parallel or opposed spins."]}}